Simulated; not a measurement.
{"formula": "LaY2Se3", "space_group": "P-3m1", "property": "electric field gradients and quadrupole couplings", "method": {"name": "r²SCAN+rVV10", "program": "dft", "known_error": "In our tests on 74 crystals, 83 quadrupole couplings of various elements lay typically 10% from the measured ones, and within 25% four times in five, though small ones can be far off."}, "notes": ["The gradients are for atoms at rest. Vzz is the tensor's principal value of largest size. A coupling is the size of eQVzz/h, for the isotope's tabulated quadrupole moment Q (Stone, IAEA, INDC(NDS)-0833, 2021). A site's number counts its element's sites in the structure's order."], "caution": "Some of these results are doubtful; see the notes after them.", "values": {"sites": {"La": {"Vzz_1e21_V_per_m2": -2.33, "asymmetry": 0.0, "Vzz_axis": "along c", "isotope": "139La", "quadrupole_coupling_size_MHz": 11.6, "highest_NQR_line_MHz": 2.49}, "Y": {"Vzz_1e21_V_per_m2": 0.17, "asymmetry": 0.0}, "Se1": {"Vzz_1e21_V_per_m2": -1.43, "asymmetry": 0.0}, "Se2": {"Vzz_1e21_V_per_m2": 0.47, "asymmetry": 0.0}}}, "structure": {"cell": {"a": 4.113, "c": 10.257}, "sites": [["La", "1a", 0, 0, 0], ["Y", "2d", "1/3", "2/3", 0.3375], ["Se", "1b", 0, 0, 0.5], ["Se", "2d", "1/3", "2/3", 0.8161]], "relaxed_in": "r²SCAN+rVV10", "starting_structure": "a calculated one from the Open Quantum Materials Database"}, "ground_state": {"method": "r²SCAN+rVV10", "program": "dft", "energy_above_hull_meV_per_atom": 0, "magnetic_order": "none"}, "notes_on_the_results": {"notes": ["At Y, Se1 and Se2, a coarser mesh of k-points may change the gradient by up to a quarter, or by 0.04 × 10²¹ V/m² where it is small."]}, "run_times": {"this_property": ["r²SCAN+rVV10 single point with electric field gradients, 2 runs (6 atoms): 11 s (1,701 k-points) and 14 s (3,087 k-points) on 16 vCPUs (AMD EPYC)."]}}